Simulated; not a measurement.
{"formula": "Ba3Bi2O6", "space_group": "I4/mmm", "property": "surface energy and band edges", "of": {"face": "(1 0 0)", "termination": "Ba3Bi2O6, with Ba3Bi2O6 at 2.28 Å beneath it as cut"}, "method": {"name": "r²SCAN on a slab, with HSE06 for the band edges that are marked so", "program": "dft", "known_error": "In our tests on ten faces, ionisation energies were on average 0.4 eV off in HSE06 and 0.8 in r²SCAN, and up to 1.1 and 1.7 too low (MgO), and seven faces' affinities 0.3 and 0.4 eV off on average, and up to 0.9 and 1.2; the surface energy is untested."}, "notes": ["The cut breaks 17.2 Ba–O (2.91 to 3.25 Å) and 4.3 Bi–O (2.28 Å) bonds per nm², for the two new faces together.", "The slab is bare and stoichiometric. A learned potential (PET-OMat) chose its cut and starting positions, from which r²SCAN relaxed it, with its middle held. A reconstruction may have been missed."], "caution": "Some of these results are doubtful; see the notes after them.", "structure": {"cell": {"a": 4.569, "c": 20.377}, "sites": [["Ba", "2a", 0, 0, 0], ["Ba", "4e", 0, 0, 0.1808], ["Bi", "4e", 0, 0, 0.4067], ["O", "4e", 0, 0, 0.3041], ["O", "8g", 0, 0.5, 0.0927]], "relaxed_in": "r²SCAN", "starting_structure": "a calculated one, made by putting other elements into a structure from the Materials Project or the Crystallography Open Database and relaxing it with the learned potential PET-OMat", "slab": {"atoms": 88, "thickness_A": 18.3, "surface_cell": {"a": 4.57, "b": 20.38, "gamma": 90.0}}}, "values": {"surface_energy_J_per_m2": 0.34, "ionisation_energy_eV": 1.96, "electron_affinity_eV": 1.24, "ionisation_energy_hse06_eV": 2.15, "electron_affinity_hse06_eV": 1.06, "gap_at_face_eV": 0.72, "tensile_surface_stress_averaged_over_directions_N_per_m": 0.0, "outer_atoms_move_out_from_slab_middle_A": {"Ba": {"least": -0.34, "greatest": -0.07}, "Bi": -0.16, "O": {"least": -0.8, "greatest": 0.01}}}, "ground_state": {"method": "r²SCAN", "program": "dft", "energy_above_hull_meV_per_atom": 42, "magnetic_order": "none"}, "notes_on_the_results": {"notes": ["Relaxed in a learned potential, the crystal itself gains a little by distorting, which may have lowered this surface energy by up to 0.02 J/m².", "The values leave out spin–orbit coupling, which takes the crystal's gap from 0.72 to 0.68 eV, and can move both band edges.", "The remaining notes are on the crystal's structure and ground state.", "The crystal lies 42 meV per atom above another structure of this formula, one built by analogy with a form of Ba₃Sb₂O₆, in space group P-1.", "At its size, the gap in r²SCAN is typically 20 to 40% too narrow, by our tests, and can be under half the real one."]}, "run_times": {"this_property": ["The learned potential PET-OMat, first guess at the structure, which DFT may not use (11 atoms): 14 s on 4 vCPUs (AMD EPYC).", "The learned potential PET-OMat, screening and relaxations of candidate slabs, 5 runs (at most 128 atoms): from 1.7 min (1 face) to 7.7 min (13 faces) on 16 vCPUs, summing to 17 min.", "r²SCAN relaxation in a fixed cell (55 atoms, 10 k-points, cell with vacuum, 5 steps): 2.5 min on 4 vCPUs (Intel Xeon Platinum 8259CL).", "r²SCAN relaxation in a fixed cell, 4 runs (cell with vacuum): from 24 s (55 atoms, 5 k-points, 7 steps) to 1.8 min (88 atoms, 5 k-points, 10 steps) on 16 vCPUs, summing to 4.2 min.", "r²SCAN single point, 5 runs: from 33 s (11 atoms, 189 k-points) to 1.9 min (55 atoms, 14 k-points, cell with vacuum) on 4 vCPUs (Intel Xeon), summing to 4.9 min.", "r²SCAN single point, 8 runs: from 15 s (33 atoms, 21 k-points, cell with vacuum) to 6.1 min (66 atoms, 54 k-points, cell with vacuum) on 16 vCPUs, summing to 14 min.", "r²SCAN single point with band energies, 2 runs (88 atoms, 14 k-points, bands at 13 k-points, cell with vacuum): 3.0 to 4.7 min each on 16 vCPUs (Intel Xeon).", "r²SCAN single point with band energies, 2 runs (11 atoms, bands at 1 k-point): 7 s (72 k-points) and 7 s (147 k-points) on 4 vCPUs (Intel Xeon).", "HSE06 single point with band energies (11 atoms, 72 k-points, bands at 2 k-points): 23 s on 16 vCPUs (AMD EPYC).", "HSE06 single point (55 atoms, 4 k-points, cell with vacuum): 1.7 min on 16 vCPUs (Intel Xeon).", "Together these used 12 vCPU-hours.", "These runs were for 4 cuts of its faces together."]}}